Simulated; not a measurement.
{"formula": "SbCl5", "space_group": "P6_3/mmc", "property": "spin–orbit splittings at the band edges", "method": {"name": "r²SCAN with spin–orbit coupling", "program": "dft", "known_error": "In our tests on 11 semiconductors with no atom heavier than tellurium, r²SCAN's split-off energies were typically 5% under the measured ones (in Carrier and Wei, arXiv:cond-mat/0403409), while its gaps are usually too narrow, and its spin splittings have had only one test against measurement (Sakano et al., arXiv:1205.3005)."}, "notes": ["The bands, and so the gap, were made self-consistent with spin–orbit coupling, with no atom moved.", "The crystal has an inversion, which with time reversal keeps every level twofold, so no band's spins are split.", "The remaining notes are on the crystal's structure and ground state.", "A real form can lie above another if it is made at high pressure or temperature. DFT can also misrank two forms, as r²SCAN puts rutile above anatase, and hcp Co above bcc."], "caution": "The crystal's structure or ground state is in some doubt; see the notes after the results.", "values": {"r²SCAN_gap_without_the_coupling_eV": 1.96, "r²SCAN_gap_with_the_coupling_eV": 1.93, "valence_top_at": "Γ", "conduction_bottom_at": "Γ", "valence_spin_splitting_meV": 0, "valence_spin_splitting_coefficient_α_eV_Å": 0, "conduction_spin_splitting_meV": 0, "conduction_spin_splitting_coefficient_α_eV_Å": 0}, "structure": {"cell": {"a": 7.339, "c": 7.882}, "sites": [["Sb", "2c", "1/3", "2/3", 0.25], ["Cl", "4f", "1/3", "2/3", 0.5492], ["Cl", "6h", 0.152, 0.304, 0.25]], "relaxed_in": "r²SCAN+rVV10", "starting_structure": "a measured one from the Crystallography Open Database"}, "ground_state": {"method": "r²SCAN+rVV10", "program": "dft", "energy_above_hull_meV_per_atom": 30, "magnetic_order": "none"}, "notes_on_the_results": {"notes": ["Without the coupling, neither edge is a threefold level that lies clear of the other bands, so no split-off energy is given.", "The remaining notes are on the crystal's structure and ground state.", "The crystal lies 30 meV per atom above another structure of this formula, a measured one (COD 1535165) in space group P2_1/c, made of separate Sb₂Cl₁₀ molecules.", "In our tests on crystals of molecules, so narrow a gap in r²SCAN+rVV10 was typically 25 to 40% narrower than HSE06's, which may itself be too narrow."]}, "run_times": {"this_property": ["r²SCAN single point, 2 runs (12 atoms): 9 s (3×3×3 k-mesh) and 16 s (5×5×5 k-mesh) on 4 vCPUs (Intel Xeon).", "r²SCAN single point with band energies, 2 runs (12 atoms, 3×3×3 k-mesh): 7 s (bands at 3 k-points) and 14 s (bands at 28 k-points) on 4 vCPUs (Intel Xeon).", "r²SCAN+SOC single point with band energies (12 atoms, 3×3×3 k-mesh, with a search for the band edges over many further k-points): 6 s on 16 vCPUs (AMD EPYC).", "Together these used 4.7 vCPU-minutes."]}}